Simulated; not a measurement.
{"formula": "Sc10Ge3As3", "space_group": "P-62m", "property": "electric field gradients and quadrupole couplings", "method": {"name": "r²SCAN", "program": "dft", "known_error": "In our tests on 74 crystals, 83 quadrupole couplings of various elements lay typically 10% from the measured ones, and within 25% four times in five, though small ones can be far off."}, "notes": ["The gradients are for atoms at rest. Vzz is the tensor's principal value of largest size. A coupling is the size of eQVzz/h, for the isotope's tabulated quadrupole moment Q (Stone, IAEA, INDC(NDS)-0833, 2021). A site's number counts its element's sites in the structure's order."], "caution": "Some of these results are doubtful; see the notes after them.", "values": {"sites": {"Sc1": {"Vzz_1e21_V_per_m2": 3.7, "asymmetry": 0.98, "isotope": "45Sc", "quadrupole_coupling_size_MHz": 19.7, "highest_NQR_line_MHz": 3.78}, "Sc2": {"Vzz_1e21_V_per_m2": -2.1, "asymmetry": 0.67, "isotope": "45Sc", "quadrupole_coupling_size_MHz": 11.2, "highest_NQR_line_MHz": 2.28}, "Sc3": {"Vzz_1e21_V_per_m2": 0.72, "asymmetry": 0.0, "isotope": "45Sc", "quadrupole_coupling_size_MHz": 3.81, "highest_NQR_line_MHz": 0.817}, "Ge": {"Vzz_1e21_V_per_m2": 7.17, "asymmetry": 0.08, "isotope": "73Ge", "quadrupole_coupling_size_MHz": 34.0, "highest_NQR_line_MHz": 5.66}, "As": {"Vzz_1e21_V_per_m2": 6.14, "asymmetry": 0.17, "Vzz_axis": "along c", "isotope": "75As", "quadrupole_coupling_size_MHz": 46.2, "highest_NQR_line_MHz": 23.2}}}, "structure": {"cell": {"a": 7.926, "c": 5.806}, "sites": [["Sc", "3f", 0.2445, 0, 0], ["Sc", "3g", 0.7546, 0, 0.5], ["Sc", "4h", "1/3", "2/3", 0.2501], ["Ge", "3f", 0.6107, 0, 0], ["As", "3g", 0.3878, 0, 0.5]], "relaxed_in": "r²SCAN", "starting_structure": "a calculated one from the Alexandria database"}, "ground_state": {"method": "r²SCAN", "program": "dft", "energy_above_hull_meV_per_atom": 3, "magnetic_order": "none"}, "notes_on_the_results": {"notes": ["By Löwdin's projections, As's p orbital along the axis of Vzz holds 1.32 electrons, and the two across it 1.38 each on average. These counts move charge from anions to cations, so they compare only between sites with like neighbours, and to about 0.03 electron. In our tests an imbalance of under 0.2 electron followed the gradient poorly.", "At Sc1, Sc2, Sc3 and Ge, a coarser mesh of k-points may change the gradient by up to a quarter, or by 0.04 × 10²¹ V/m² where it is small.", "Where the asymmetry is near 1, Vzz's sign and axis say little."]}, "run_times": {"this_property": ["r²SCAN single point with electric field gradients, 2 runs (16 atoms): 17 s (441 k-points) and 25 s (704 k-points) on 16 vCPUs (AMD EPYC).", "r²SCAN single point (16 atoms, 441 k-points): 24 s on 16 vCPUs (AMD EPYC).", "Together these used 18 vCPU-minutes."]}}